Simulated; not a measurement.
{"formula": "CsSrNpCl6", "space_group": "P-31c", "property": "magnetic ordering temperature, exchange couplings and magnons", "method": {"name": "r²SCAN+U (U = 1 eV on Np) fit to collinear orders' energies, with a classical Monte Carlo", "program": "The DFT code and UppASD 6.0.2", "known_error": "Our tests had too few crystals with such spins to give its error."}, "notes": ["These values belong to the calculated collinear order, which may well not be the real one, and another order would have others.", "The couplings are from the energies of collinear orders, with the relaxed crystal held. 9 runs were made, in cells of up to 36 atoms. The k-meshes have 9 to 18 points.", "The remaining notes are on the crystal's structure and ground state.", "The ground state's moments on neptunium are the spins alone, without the orbital moments that spin–orbit coupling brings. The real moments on neptunium, and their order, may be quite different, or they may vanish.", "With spin–orbit coupling a gap in r²SCAN+U is usually too narrow, so it needn't be nearer the real one than the gap without.", "r²SCAN+U can choose the wrong magnetic order, or give one to a crystal that really has none."], "caution": "Some of these results are doubtful; see the notes after them.", "structure": {"cell": {"a": 7.544, "c": 14.532}, "sites": [["Cs", "2b", 0, 0, 0], ["Sr", "2c", "1/3", "2/3", 0.25], ["Np", "2d", "2/3", "1/3", 0.25], ["Cl", "12i", 0.0126, 0.3802, 0.6442]], "relaxed_in": "r²SCAN+U (U = 1 eV on Np)", "starting_structure": "a calculated one from the Alexandria database"}, "values": {"curie_temperature_K": null}, "ground_state": {"method": "r²SCAN+U", "program": "dft", "energy_above_hull_meV_per_atom": 54, "magnetic_order": "ferromagnetic", "kind_of_order_is_decided_in_this_method": false}, "notes_on_the_results": {"notes": ["The fit is too poor for any of the figures below to be given as a value. Such a misfit comes from couplings of more than two spins, from orbitals that are filled differently in different orders, or from longer couplings than could be fitted.", "They are fitted to E = −Σ J e·e over pairs of unit vectors, so a positive J favours parallel spins. There are 2 couplings, out to 8.5 Å, which take in those of longer bonds. Of the couplings, 1 is too small to tell from none, and taken as none. The fit misses the energies by 0.00 meV per spin, where those energies span 0.01 meV per spin. The spins are Np 4.0 μB, by the orders' net moments. Spin–orbit coupling is left out, and the functional describes the f moments of Np badly, so what follows may be far from the truth.", "No coupling reaches 0.01 meV, so its spins are as good as free, and there are no values.", "The remaining notes are on the crystal's structure and ground state.", "The magnetic order is undecided, since the lowest states are too close to rank with confidence. The spins lie 7.5 Å or more apart and hardly couple, so they would be paramagnetic at all but the lowest temperatures."]}, "run_times": {"this_property": ["r²SCAN+U single point, 2 runs (18 atoms, 18 k-points, spin-polarised): 99 s to 2.1 min each on 4 vCPUs (Intel Xeon).", "r²SCAN+U single point, 7 runs (36 atoms, spin-polarised): from 20 s to 56 s (both of those: 9 k-points) on 16 vCPUs, summing to 3.9 min.", "Together these used 77 vCPU-minutes."]}}